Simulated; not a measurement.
{"formula": "Rb2Tm2PuS6", "space_group": "C2/m", "property": "refractive index and optical absorption", "method": {"name": "r²SCAN+rVV10 by independent particles, moved to HSE06's gap, without excitons, local fields, phonons or spin–orbit coupling", "program": "our DFT code", "known_error": "We have no test on magnets or with 4f electrons held in the core, and in our tests on 54 other crystals with direct gaps over 1.2 eV, it missed the refractive index measured below the gap by 3% on average."}, "notes": ["Spin–orbit coupling, which is left out, splits a partly filled f shell, and may change the gap and this spectrum markedly.", "The onsets share the error of HSE06's gap. We have no test on such magnets, and in our tests on four magnetic dioxides of actinides HSE06 missed the measured gap by 0.3 eV on average.", "The remaining notes are on the crystal's structure and ground state.", "Tm is calculated as trivalent, with its 4f electrons held in the core, so their moment and levels are left out. Its PAW file is pslibrary's, regenerated with an added f projector that was set by agreement with VASP.", "Tm's empty 4f level may really lie below the conduction band, and narrow the gap.", "A partly filled 5f shell has several states in r²SCAN, and a calculation can end in one that is up to 0.1 eV per atom above the lowest, with another gap and another ranking of the magnetic orders.", "r²SCAN puts the filled 5f levels of plutonium too high and the empty ones too low, so the real gap may be much wider than r²SCAN's.", "r²SCAN+rVV10 can choose the wrong magnetic order, or give one to a crystal that really has none."], "caution": "The crystal's structure or ground state is in some doubt; see the notes after the results.", "structure": {"cell": {"a": 6.822, "b": 11.881, "c": 8.082, "beta": 106.67}, "sites": [["Rb", "4g", 0, 0.1679, 0], ["Tm", "4h", 0, 0.3335, 0.5], ["Pu", "2c", 0, 0, 0.5], ["S", "4i", 0.2685, 0, 0.3127], ["S", "8j", 0.2282, 0.167, 0.6869]], "relaxed_in": "r²SCAN+rVV10", "starting_structure": "a calculated one from the Alexandria database"}, "values": {"refractive_index_at_long_wavelengths": 2.14, "electronic_permittivity": 4.59, "refractive_index_at_589_nm": 2.28, "refractive_index_at_589_nm_by_polarisation": {"nearly perpendicular to the ab plane": 2.08, "at 36° from a": 2.34, "at 36° from b": 2.4}, "birefringence_at_long_wavelengths": 0.207, "birefringence_at_589_nm": 0.322, "abbe_number": null, "onset_of_direct_absorption_at_1_per_μm_eV": 2.24, "onset_above_band_gap_eV": 0.1, "onset_of_direct_absorption_at_10_per_μm_eV": 3.17, "direct_absorption_at_589_nm_per_μm": 0, "efficiency_of_an_ideal_solar_cell_0.5_μm_thick_by_direct_absorption_percent": 12.9}, "ground_state": {"method": "r²SCAN+rVV10", "program": "our DFT code", "energy_above_hull_meV_per_atom": 18, "magnetic_order_without_4f_moments": "antiferromagnetic"}, "notes_on_the_results": {"notes": ["Every transition is moved up by 1.27 eV, which makes the least direct gap 2.20 eV, as in HSE06. The band gap in HSE06 is 2.14 eV, and without phonons nothing is absorbed between the two.", "The transition across r²SCAN+rVV10's least direct gap is forbidden or nearly so: its Kane energy 2|p|²/m is under 0.01 eV. No transition at that point up to 3.0 eV higher has a mean Kane energy of 1 eV.", "Some polarisation reaches 1 per μm at 2.21 eV, and at 2.99 eV all of them do, a spread of 0.78 eV. The first polarisation lies at 41° from b and the last at 36° from c, 84° apart. In between, the strongest absorption falls back to 0.68 per μm, at 2.72 eV.", "Up to 9 eV, the mean ε₂, smoothed by 0.1 eV, has peaks of 1.5 at 3.3 eV and 4.8 at 5.3 eV.", "The mean index rises by 0.1398 from 656 to 486 nm, for an Abbe number of 9.2, which doesn't count, since the crystal absorbs at or near those wavelengths.", "Sunlight (AM1.5G) offers 11.7 mA/cm² above the band gap of 2.14 eV, of which a film 500 nm thick on a mirror, with no reflection at its front, absorbs 7.6 by direct transitions. With only the radiative loss of a perfect absorber with that gap, a film's efficiency would be 12.9%. That is as uncertain as the absorption near the edge.", "The shift exceeds the gap that it corrects, so the strength of the absorption near the edge is uncertain. Where that absorption is strong, the index is uncertain too, even at long wavelengths. In a magnet one shift for all transitions is crude, and those within an ion's own shell, which colour many such crystals, are missing. Its magnetic order, with its orbitals, has less symmetry than the given structure, and so adds to any difference between polarisations. Domains, or warmth, would average that part out. With Pu, spin–orbit coupling could lower the edge by anything from almost nothing to about 1.2 eV, and no value from this spectrum is corrected for that. If p, d or f levels of Pu form a band edge, spin–orbit coupling mixes them, which can brighten a weak or forbidden transition, though not one that parity forbids, and can shrink the spread between polarisations. The 4f electrons of Tm are held in the core, so every transition from or to them is missing, and the real crystal can absorb light below these onsets. r²SCAN+rVV10 misplaces the f levels of Pu, so the transitions from or to them are unreliable.", "The remaining notes are on the crystal's structure and ground state.", "The ground state's moments on plutonium are the spins alone, without the orbital moments that spin–orbit coupling brings. The real moments on plutonium, and their order, may be quite different, or they may vanish.", "In its magnetic order, a distortion strains the crystal by up to 0.4% and shifts atoms by up to 0.01 Å, which is averaged out in the structure that is given."]}, "run_times": {"this_property": ["Our DFT code, HSE06 single point with band energies, 2 runs (22 atoms, 18 k-points, bands at 6 k-points, spin-polarised): 28 to 44 min each on 32 vCPUs (Intel Xeon).", "Our DFT code, PBEsol+U single point, 2 runs (22 atoms, 6 k-points, spin-polarised): 36 s to 1.7 min each on 4 vCPUs (Intel Xeon).", "Our DFT code, PBEsol+U search for the lowest filling of the orbitals (22 atoms, 6 k-points, spin-polarised, light settings): 2.2 min on 4 vCPUs (Intel Xeon).", "Our DFT code, r²SCAN+rVV10 single point with independent-particle optics, 2 runs (22 atoms, 90 k-points, spin-polarised): 15 min (1 k-point for the optics, 79 empty bands) and 61 min (155 empty bands, k·p interpolation between the k-points) on 16 vCPUs (Intel Xeon).", "Together these used 59 vCPU-hours."]}}